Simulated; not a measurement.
{"formula": "MnFe2PtN", "space_group": "P4/mmm", "property": "magnetocrystalline anisotropy and orbital moments", "method": {"name": "r²SCAN with spin–orbit coupling, in the projected form, by second variation, summed by tetrahedra, without the spins' canting", "program": "dft", "known_error": "On 20 ferromagnetic metals in our tests, given their measured structures and orders, it had the measured easy direction for 16 and the anisotropy constant within a factor of two for 10, but another order can reverse its sign. r²SCAN has no unique form for spins that can tilt. On 60 random magnets with small cells, in the DFT code but with smearing, older PAW data and coarser k-meshes, the spin–orbit part in its multicollinear form, which we trust less, differed from the projected form's by a median of 21%, and had the other sign for 6."}, "notes": ["With so heavy an element, second variation can be a third off a self-consistent result.", "The anisotropy is for 0 K, and includes the dipolar energy. We haven't tested the orbital moments against measurements.", "The remaining notes are on the crystal's structure and ground state.", "r²SCAN can give a metal moments that are too large, or that the real one lacks, and can choose the wrong order."], "values": {"anisotropy_constant_MJ_per_m3": -7.79, "anisotropy_energy_meV_per_magnetic_atom": -0.96, "easy_plane_at_right_angles_to": "c", "direction_is_clear_of_the_k_point_error": true, "field_that_turns_it_out_of_the_plane_T": 10, "spin_magnetisation_T": 1.91, "orbital_moments_μB": {"spins along c": {"Mn": 0.032, "Fe": 0.068, "Pt": 0.113, "N": 0.003}, "spins along a": {"Mn": 0.022, "Fe": 0.081, "Pt": 0.135, "N": 0.003}}}, "structure": {"cell": {"a": 3.845, "c": 3.991}, "sites": [["Mn", "1a", 0, 0, 0], ["Fe", "2e", 0, 0.5, 0.5], ["Pt", "1c", 0.5, 0.5, 0], ["N", "1b", 0, 0, 0.5]], "relaxed_in": "r²SCAN", "starting_structure": "a calculated one from the Alexandria database"}, "ground_state": {"method": "r²SCAN", "program": "dft", "energy_above_hull_meV_per_atom": 42, "magnetic_order": "ferromagnetic"}, "notes_on_the_results": {"notes": ["Spin–orbit coupling is added to the collinear state by second variation. In r²SCAN the spin moments within atomic spheres are Mn 3.19, Fe 2.74, Pt 0.42 μB. The magnetic atoms are taken to be those of Mn and Fe.", "The spins lie in the plane at right angles to c. Along c they cost 0.96 meV per magnetic atom more, so K = −7.79 MJ/m³, to within about 0.29 from the k-points and how they are summed.", "In meV per magnetic atom, the energy along a less that along c is made of −0.89 from spin–orbit coupling in second variation with smearing, −0.07 from removing the smearing and +0.01 from the dipolar fields between the atoms (without a sample's shape). Half the change in each element's spin–orbit energy is Mn +0.12, Fe −0.17, Pt −0.80, N +0.00. That splits what two elements cause together equally between them, and would add up to the first part if second order were exact.", "Orbital moments are means over a site's atoms, projected on orthogonalised (Löwdin) atomic orbitals, in second variation, and positive where parallel to the atom's spin.", "As a magnet it has no easy axis, and so no magnetic hardness.", "The dipolar part is summed over the spin density of the run without spin–orbit coupling. It leaves out each atom's field on itself, taking an atom to be all the points that lie nearest to it.", "In its projected form, r²SCAN sees the spin density only along the direction that is being tested, so a tilt of the spins away from that direction has no exchange field. Symmetry lets the spins cant when they lie along some of these directions. The projected form leaves out the energy of that canting, which can exceed the whole anisotropy, and reverse its sign.", "The finest k-mesh has 5,488 points. The directions' energies are summed on it by tetrahedra, which have no smearing but converge more slowly with the k-mesh. The density, the spin and orbital moments and the elements' shares have a Gaussian smearing of 0.1 eV. The PAW data and the cutoff, of 627 eV, are the defaults of the DFT code."]}, "run_times": {"this_property": ["r²SCAN single point (5 atoms, 686 k-points, spin-polarised): 43 s on 4 vCPUs (Intel Xeon).", "NumPy and SciPy, dipolar sum over the spin density: 6 s on 4 vCPUs (Intel Xeon).", "r²SCAN single point with force-theorem magnetic anisotropy, continued from the converged state (5 atoms, 686 k-points, 5,488-point k-mesh for the non-self-consistent bands, spin-polarised): 4.9 min on 4 vCPUs (Intel Xeon).", "Together these used 23 vCPU-minutes."]}}